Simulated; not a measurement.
{"formula": "La2Co4AlGe3", "space_group": "P-4m2", "property": "Bader charges", "method": {"name": "r²SCAN, with Bader's analysis of the density", "program": "our DFT code", "known_error": "In our tests on over 100 crystals, our DFT code's and VASP's mean charges of an element differed by 0.01 e in the median, and by about 0.3 e at most, in perchlorates, where our DFT code's match a calculation with all the electrons."}, "notes": ["Sites are numbered by element in the order of the structure's list, and are given only where an element's atoms differ by 0.05 e or more.", "A Bader charge is not an oxidation state: in a salt it's usually smaller, and in an alloy it also counts how the atoms share the space.", "Our own script averages the atoms' charges, and gives any maximum of the density on a bond between two like atoms of a non-metal or metalloid to those atoms.", "Electrons between the atoms, as in an electride, count as an atom's unless the density has a maximum there.", "The remaining notes are on the crystal's structure and ground state.", "r²SCAN puts the magnetic metals Cr, Fe and Co too low in energy beside many of their compounds, so one that has been made can seem unstable, most of all where that element is among its competing phases.", "r²SCAN can give a metal moments that are too large, or that the real one lacks, and can choose the wrong order."], "caution": "The crystal's structure or ground state is in some doubt; see the notes after the results.", "structure": {"cell": {"a": 4.131, "c": 10.119}, "sites": [["La", "2g", 0, 0.5, 0.2514], ["Co", "1a", 0, 0, 0], ["Co", "1b", 0.5, 0.5, 0], ["Co", "2g", 0, 0.5, 0.6304], ["Al", "1c", 0.5, 0.5, 0.5], ["Ge", "1d", 0, 0, 0.5], ["Ge", "2g", 0, 0.5, 0.8742]], "relaxed_in": "r²SCAN", "starting_structure": "a guess, made by putting other elements into a known structure and scaling its cell"}, "values": {"mean_charges_e": {"La": 1.5, "Co": -0.6, "Al": 1.29, "Ge": -0.64}, "charges_of_unlike_sites_e": {"Co1": -0.12, "Co2": -0.12, "Co3": -1.07, "Ge1": -0.6, "Ge2": -0.65}, "mean_basin_volumes_Å3": {"La": 20.6, "Co": 16.2, "Al": 9.8, "Ge": 19.0}}, "ground_state": {"method": "r²SCAN", "program": "our DFT code", "energy_above_hull_meV_per_atom": 131, "magnetic_order": "antiferromagnetic"}, "notes_on_the_results": {"notes": ["The remaining notes are on the crystal's structure and ground state.", "In its magnetic order, a distortion strains the crystal by up to 0.5% and shifts atoms by up to 0.02 Å, which is averaged out in the structure that is given."]}, "run_times": {"this_property": ["Our DFT code, r²SCAN single point with Bader charges (20 atoms, 280 k-points, spin-polarised): 9.4 min on 16 vCPUs (AMD EPYC)."]}}